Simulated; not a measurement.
{"property": "binding energies and charge levels of a defect pair", "host": "α-Al₂O₃", "formula": "Al2O3", "space_group": "R-3c", "defect": "C on a site of Al next to C on a site of Al", "symbol": "C_Al–C_Al", "method": "The defects' values and the gaps are calculated by DFT, and not measured. The main ones are the hybrid HSE06's, with PBE0's and r²SCAN's beside them where those were obtained. The program is the DFT code, a plane-wave PAW code, at 420 eV, with one mean-value k-point in each supercell. In every functional the cell is held at r²SCAN's lattice, and the host's sites and the distances between them are r²SCAN's. At each charge r²SCAN relaxed many starts in the small cell (sites, bonds made or broken, spins and random moves), and the best of those in the main cell. HSE06 then relaxed the best few at the charges that might be stable, with further starts where a carrier might settle on one atom. PBE0, whose gap is wider, relaxed HSE06's lowest states again. Charged cells have Kumagai and Oba's correction (Phys. Rev. B 89, 195205), by our own code, with the static permittivity. Band edges are the perfect crystal's in the same functional, a hybrid's from a coarse mesh plus r²SCAN's change to a fine one, and they aren't shifted to the measured gap. As a check of the size, r²SCAN's lowest structures were relaxed again in the large cell. There is no spin–orbit coupling, dispersion term or vibrational energy. Each run's spin is collinear and fixed. Open shells with no net spin were tried only on dangling bonds in a covalent crystal, or where some moments had turned over by themselves. Holes on separate anions were mostly tried only with parallel spins, so their net spin is undecided.", "known_error": "Against 60 measured levels of pairs, most of them in Si and none a deep one in an oxide, this method's HSE06 missed by 0.09 eV on average and by at most 0.42, so close levels or spins may be in the wrong order, and 14 of the 60 came out metastable or at or beyond a band's edge. Against 18 measured binding energies HSE06 missed by 0.21 eV on average and by at most 0.74, nearly always binding too strongly. Other functionals' values weren't checked against measurements. Levels in wide-gap oxides and nitrides are probably less sure, since they move with the share of exact exchange. The large cell moved about 95% of r²SCAN's levels and bindings by 0.09 eV or less, though it tends to move a layered host's further. Searching 61 defects again, with three times the random moves, found a lower state in HSE06 for 5 of them, by 0.2 to 0.5 eV, and at 7 of 183 stable charges.", "definitions": "The two parts are nearest neighbours of their kinds of site, and an interstitial lies beside its partner or on an atom beside it. A binding energy is the separate parts' energy less the pair's, so it's positive where they attract. At a fixed charge the parts share it in the cheapest way that their counted states allow, which may leave a hole (h⁺) or an electron (e⁻) to the crystal. At a given Fermi level each has its own stable charge, and electrons come and go at that level. A neutral defect is the lowest of its neutral state and its charged ones with their carriers given to the crystal, at the band's edge or self-trapped. Each charge has the lowest sites, shape and spin that were found for it, so a level may join states on unlike sites. Levels are thermodynamic. Stable charges, structures and unlabelled values are HSE06's. A level at or just beyond an edge is of a localised state, and may lie inside the real gap, above all where HSE06's is too narrow. Another functional's values are for the same charges, from its own valence band, and may lie outside its own gap. They're left out where no such state was obtained in it, or its lowest isn't counted. A state isn't counted if a carrier has over 30% of its weight spread on the far half of the atoms, so shallow, hydrogen-like levels are missing, and such a donor or acceptor shows as charged across the gap. Nor is one in which the host breaks down at an extreme charge, by joining its anions with more holes than the parts bring or by further atoms leaving their sites, though most that have a milder charge's shape do count, as do most pairs with v_O at +2. Such states weren't searched in full. A state's energy is its cell's less the perfect cell's, with its electrons exchanged at the valence band's top and no reservoir for its atoms. Its nearest atoms are in Å from its middle. An atom's moment is the spin in its share of the cell, which can be a neighbour's dangling bond's. A small v is a vacancy.", "notes_with_values_in_HSE06_unless_they_name_another_method": ["Some of these results are doubtful; see the notes after them."], "band_gap_eV": {"HSE06": 8.11, "PBE0": 8.86, "r2SCAN": 7.14}, "binding_energies": {"at_fixed_charge": [{"reaction": "C_Al(+2) + C_Al(+2) → C_Al–C_Al(+4)", "binding_eV": {"HSE06": 0.56, "PBE0": 0.55, "r2SCAN": 0.52, "r2SCAN_in_the_large_cell": 0.56}}, {"reaction": "C_Al(+1) + C_Al(+2) → C_Al–C_Al(+3)", "binding_eV": {"HSE06": 1.1, "PBE0": 1.09, "r2SCAN": 1.12, "r2SCAN_in_the_large_cell": 1.19}}, {"reaction": "C_Al(+1) + C_Al(+1) → C_Al–C_Al(+2)", "binding_eV": {"HSE06": 1.45, "PBE0": 1.44, "r2SCAN": 1.45, "r2SCAN_in_the_large_cell": 1.53}}, {"reaction": "C_Al(0) + C_Al(0) → C_Al–C_Al(0)", "binding_eV": {"HSE06": 5.34, "PBE0": 5.31, "r2SCAN": 4.98, "r2SCAN_in_the_large_cell": 4.79}}, {"reaction": "C_Al(-1) + C_Al(-1) → C_Al–C_Al(-2)", "binding_eV": {"HSE06": 4.61, "PBE0": 4.61, "r2SCAN": 4.51, "r2SCAN_in_the_large_cell": 4.58}}, {"reaction": "C_Al(-3) + C_Al(-1) → C_Al–C_Al(-4)", "binding_eV": {"HSE06": 4.72, "PBE0": 4.71, "r2SCAN": 4.53, "r2SCAN_in_the_large_cell": 4.58}}, {"reaction": "C_Al(-3) + C_Al(-3) → C_Al–C_Al(-6)", "binding_eV": {"HSE06": 3.03, "PBE0": 3.03, "r2SCAN": 2.78, "r2SCAN_in_the_large_cell": 2.54}}], "by_fermi_level_in_HSE06": [{"fermi_level": "the valence band's top", "reaction": "C_Al(+3) + C_Al(+3) + 2 e⁻ → C_Al–C_Al(+4)", "binding_eV": {"HSE06": 0.05}}, {"fermi_level": "mid-gap", "reaction": "C_Al(+1) + C_Al(+1) + 2 e⁻ → C_Al–C_Al(0)", "binding_eV": {"HSE06": 3.94}}, {"fermi_level": "the conduction band's bottom", "reaction": "C_Al(-3) + C_Al(-3) → C_Al–C_Al(-6)", "binding_eV": {"HSE06": 3.03}}], "between_neutral_defects_in_HSE06": {"binding_eV": {"HSE06": 5.34}, "with_their_carriers_in_the_crystal": []}}, "stable_charges_in_HSE06": [4, 3, 2, 0, -2, -4, -6], "charge_transition_levels": [{"transition": "(+4/+3)", "above_valence_band_eV": {"HSE06": 0.06, "PBE0": 0.44, "r2SCAN": -0.6, "r2SCAN_in_the_large_cell": -0.6}, "below_conduction_band_in_HSE06_eV": 8.05}, {"transition": "(+3/+2)", "above_valence_band_eV": {"HSE06": 0.25, "PBE0": 0.63, "r2SCAN": -0.33, "r2SCAN_in_the_large_cell": -0.32}, "below_conduction_band_in_HSE06_eV": 7.86}, {"transition": "(+2/0)", "above_valence_band_eV": {"HSE06": 2.81, "PBE0": 3.2, "r2SCAN": 2.02, "r2SCAN_in_the_large_cell": 2.14}, "below_conduction_band_in_HSE06_eV": 5.3}, {"transition": "(0/-2)", "above_valence_band_eV": {"HSE06": 5.39, "PBE0": 5.77, "r2SCAN": 4.53, "r2SCAN_in_the_large_cell": 4.4}, "below_conduction_band_in_HSE06_eV": 2.72}, {"transition": "(-2/-4)", "above_valence_band_eV": {"HSE06": 6.04, "PBE0": 6.42, "r2SCAN": 5.19, "r2SCAN_in_the_large_cell": 5.21}, "below_conduction_band_in_HSE06_eV": 2.07}, {"transition": "(-4/-6)", "above_valence_band_eV": {"HSE06": 6.93, "PBE0": 7.31, "r2SCAN": 6.08, "r2SCAN_in_the_large_cell": 6.23}, "below_conduction_band_in_HSE06_eV": 1.18}], "levels_of_metastable_charges_between": [{"transition": "(+2/+1)", "above_valence_band_eV": {"HSE06": 4.55, "r2SCAN": 3.49}, "below_conduction_band_in_HSE06_eV": 3.56}, {"transition": "(+1/0)", "above_valence_band_eV": {"HSE06": 1.06, "r2SCAN": 0.54}, "below_conduction_band_in_HSE06_eV": 7.04}, {"transition": "(0/-1)", "above_valence_band_eV": {"HSE06": 5.75, "r2SCAN": 4.75}, "below_conduction_band_in_HSE06_eV": 2.36}, {"transition": "(-1/-2)", "above_valence_band_eV": {"HSE06": 5.03, "r2SCAN": 4.32}, "below_conduction_band_in_HSE06_eV": 3.08}, {"transition": "(-2/-3)", "above_valence_band_eV": {"HSE06": 6.17, "r2SCAN": 5.2}, "below_conduction_band_in_HSE06_eV": 1.94}, {"transition": "(-3/-4)", "above_valence_band_eV": {"HSE06": 5.9, "r2SCAN": 5.19}, "below_conduction_band_in_HSE06_eV": 2.2}, {"transition": "(-4/-5)", "above_valence_band_eV": {"HSE06": 7.75, "r2SCAN": 6.64}, "below_conduction_band_in_HSE06_eV": 0.36}, {"transition": "(-5/-6)", "above_valence_band_eV": {"HSE06": 6.11, "r2SCAN": 5.52}, "below_conduction_band_in_HSE06_eV": 1.99}], "parts_alone": {"C_Al": {"stable_charges_in_HSE06": [3, 2, 1, 0, -1, -3], "charge_transition_levels": [{"transition": "(+3/+2)", "above_valence_band_eV": {"HSE06": 0.26, "PBE0": 0.63, "r2SCAN": -0.33, "r2SCAN_in_the_large_cell": -0.34}, "below_conduction_band_in_HSE06_eV": 7.85}, {"transition": "(+2/+1)", "above_valence_band_eV": {"HSE06": 0.6, "PBE0": 0.98, "r2SCAN": 0.0, "r2SCAN_in_the_large_cell": 0.03}, "below_conduction_band_in_HSE06_eV": 7.51}, {"transition": "(+1/0)", "above_valence_band_eV": {"HSE06": 4.75, "PBE0": 5.13, "r2SCAN": 3.79, "r2SCAN_in_the_large_cell": 3.77}, "below_conduction_band_in_HSE06_eV": 3.36}, {"transition": "(0/-1)", "above_valence_band_eV": {"HSE06": 5.03, "PBE0": 5.42, "r2SCAN": 4.3, "r2SCAN_in_the_large_cell": 4.29}, "below_conduction_band_in_HSE06_eV": 3.08}, {"transition": "(-1/-3)", "above_valence_band_eV": {"HSE06": 6.09, "PBE0": 6.47, "r2SCAN": 5.21, "r2SCAN_in_the_large_cell": 5.21}, "below_conduction_band_in_HSE06_eV": 2.02}], "levels_of_metastable_charges_between": [{"transition": "(-1/-2)", "above_valence_band_eV": {"HSE06": 6.22, "PBE0": 6.6, "r2SCAN": 5.25, "r2SCAN_in_the_large_cell": 5.25}, "below_conduction_band_in_HSE06_eV": 1.89}, {"transition": "(-2/-3)", "above_valence_band_eV": {"HSE06": 5.96, "PBE0": 6.34, "r2SCAN": 5.16, "r2SCAN_in_the_large_cell": 5.16}, "below_conduction_band_in_HSE06_eV": 2.15}]}}, "states": [{"method": "HSE06", "charge": 5, "stable_for_fermi_levels_eV": null, "net_spin_μB": 3, "structure": "One C lies 0.82 Å from a 6-fold site of Al, with 3 O at 1.26 to 1.31 Å. One C lies 0.87 Å from a 6-fold site of Al, with 3 O at 1.27 to 1.31 Å. Those two atoms are 3.48 Å apart. Its largest moments, in μB, are 0.79 on O, 0.77 on O, 0.73 on O and 0.21 on O.", "energy_eV": {"HSE06": 582.749}, "of_which_Kumagai_Oba_correction_eV": 3.42}, {"method": "HSE06", "charge": 4, "stable_for_fermi_levels_eV": [0.0, 0.06], "net_spin_μB": 2, "structure": "One C lies 0.86 Å from a 6-fold site of Al, with 3 O at 1.26 to 1.31 Å. One C lies 0.86 Å from a 6-fold site of Al, with 3 O at 1.26 to 1.31 Å. Those two atoms are 3.51 Å apart. Its largest moments, in μB, are 0.78 on O and 0.78 on O.", "energy_eV": {"HSE06": 582.021}, "of_which_Kumagai_Oba_correction_eV": 2.097, "nearest_atoms": ["C 1.18 -0.69 -1.10", "C -1.18 0.69 1.10", "O 0.56 0.40 -1.21", "O -0.56 -0.40 1.21", "O -0.54 1.82 1.05", "O 0.54 -1.82 -1.05", "O -2.49 0.71 1.06", "O 2.49 -0.71 -1.07", "O -1.94 2.06 -1.28", "O 1.94 -2.06 1.28"]}, {"method": "HSE06", "charge": 3, "stable_for_fermi_levels_eV": [0.06, 0.25], "net_spin_μB": 1, "structure": "One C lies 0.89 Å from a 6-fold site of Al, with 3 O at 1.26 to 1.30 Å. One C lies 0.85 Å from a 6-fold site of Al, with 3 O at 1.26 to 1.31 Å. Those two atoms are 3.55 Å apart. Its largest moments, in μB, are 0.78 on O.", "energy_eV": {"HSE06": 582.08}, "of_which_Kumagai_Oba_correction_eV": 1.1, "nearest_atoms": ["C 0.00 -1.38 1.11", "C 0.00 1.38 -1.11", "O 0.63 0.30 -1.22", "O -0.62 -0.29 1.19", "O 1.30 -1.39 1.09", "O -1.30 1.39 -1.06", "O -0.65 -2.51 1.11", "O 0.64 2.53 -1.08", "O -0.81 2.71 1.25"]}, {"method": "HSE06", "charge": 2, "stable_for_fermi_levels_eV": [0.25, 2.81], "net_spin_μB": 0, "structure": "One C lies 0.88 Å from a 6-fold site of Al, with 3 O at 1.26 to 1.31 Å. One C lies 0.88 Å from a 6-fold site of Al, with 3 O at 1.26 to 1.31 Å. Those two atoms are 3.57 Å apart.", "energy_eV": {"HSE06": 582.329}, "of_which_Kumagai_Oba_correction_eV": 0.409, "nearest_atoms": ["C -0.01 -1.39 1.12", "C 0.01 1.39 -1.12", "O 0.63 0.29 -1.20", "O -0.63 -0.29 1.20", "O 1.29 -1.40 1.10", "O -1.29 1.40 -1.10", "O 0.66 2.52 -1.12", "O -0.66 -2.52 1.12"]}, {"method": "HSE06", "charge": 1, "stable_for_fermi_levels_eV": null, "net_spin_μB": 1, "structure": "One Al lies between the sites, with 6 O at 1.90 to 1.93 Å. One C lies 0.96 Å from a 6-fold site of Al, with 3 O at 1.39 Å and 1 C at 1.52 Å. One C lies 0.56 Å from a 6-fold site of Al, with 3 O at 1.42 Å and 1 C at 1.52 Å. A 6-fold site of Al is empty, 1.87 Å from the Al and 5.54 Å from the C. A 6-fold site of Al is empty, 1.98 Å from the Al, 1.69 Å from the C and 3.21 Å from the C. The two empty sites are 3.85 Å apart. Its largest moments, in μB, are 0.81 on O.", "energy_eV": {"HSE06": 586.875}, "of_which_Kumagai_Oba_correction_eV": 0.037}, {"method": "HSE06", "charge": 0, "stable_for_fermi_levels_eV": [2.81, 5.39], "net_spin_μB": 0, "structure": "One Al lies between the sites, with 6 O at 1.91 to 1.93 Å. One C lies 0.96 Å from a 6-fold site of Al, with 3 O at 1.39 Å and 1 C at 1.52 Å. One C lies 0.56 Å from a 6-fold site of Al, with 3 O at 1.42 Å and 1 C at 1.52 Å. A 6-fold site of Al is empty, 1.87 Å from the Al and 5.54 Å from the C. A 6-fold site of Al is empty, 1.98 Å from the Al, 1.69 Å from the C and 3.21 Å from the C. The two empty sites are 3.85 Å apart.", "energy_eV": {"HSE06": 587.94}, "of_which_Kumagai_Oba_correction_eV": 0, "nearest_atoms": ["Al 0.00 0.00 1.79", "C 0.00 0.00 -1.87", "C 0.00 0.00 -3.39", "O 0.63 -1.18 -1.49", "O 0.71 1.14 -1.49", "O -1.34 0.04 -1.49", "O -0.63 -1.22 -3.74", "O -0.74 1.16 -3.74", "O 1.37 0.06 -3.74", "O 0.73 -1.50 2.72", "O -1.66 0.12 2.72", "O 0.93 1.38 2.72", "O 1.65 -0.12 0.80", "O -0.73 1.49 0.80", "O -0.93 -1.37 0.80", "O 1.55 -0.01 5.08", "O -0.79 -1.34 5.08", "O -0.77 1.35 5.08", "Al 0.00 0.00 6.04"], "next_state_found": {"method": "HSE06", "higher_by_eV": {"HSE06": 0.57}, "net_spin_μB": 0, "structure": "One C lies 0.96 Å from a 6-fold site of Al, with 3 O at 1.39 Å and 1 C at 1.52 Å. One C lies 0.57 Å from a 6-fold site of Al, with 3 O at 1.42 Å and 1 C at 1.52 Å. A 6-fold site of Al is empty, 1.69 Å from the C and 3.22 Å from the C. Those two atoms are 1.52 Å apart."}}, {"method": "HSE06", "charge": -1, "stable_for_fermi_levels_eV": null, "net_spin_μB": 1, "structure": "One Al lies between the sites, with 6 O at 1.90 to 1.93 Å. One C lies 0.91 Å from a 6-fold site of Al, with 3 O at 1.39 to 1.43 Å and 1 C at 1.49 Å. One C lies 0.63 Å from a 6-fold site of Al, with 2 O at 1.39 to 1.40 Å and 1 C at 1.49 Å. A 6-fold site of Al is empty, 1.87 Å from the Al and 5.59 Å from the C. A 6-fold site of Al is empty, 1.97 Å from the Al, 1.74 Å from the C and 3.22 Å from the C. The two empty sites are 3.85 Å apart. Its largest moments, in μB, are 0.67 on C and 0.12 on O.", "energy_eV": {"HSE06": 593.688}, "of_which_Kumagai_Oba_correction_eV": 0.228}, {"method": "HSE06", "charge": -2, "stable_for_fermi_levels_eV": [5.39, 6.04], "net_spin_μB": 0, "structure": "One C lies between the sites, with 1 C at 1.30 Å and 2 O at 1.31 to 1.41 Å. One C lies between the sites, with 1 C at 1.30 Å and 2 O at 1.31 to 1.41 Å. A 6-fold site of Al is empty, 1.78 Å from the C and 1.26 Å from the C. A 6-fold site of Al is empty, 1.26 Å from the C and 1.78 Å from the C. The two empty sites are 2.79 Å apart. Those two atoms are 1.30 Å apart.", "energy_eV": {"HSE06": 598.714}, "of_which_Kumagai_Oba_correction_eV": 0.862, "nearest_atoms": ["C -0.58 -0.26 0.15", "C 0.58 0.26 -0.15", "O 1.03 -0.04 -1.34", "O -1.03 0.04 1.34", "O 1.33 1.01 0.78", "O -1.33 -1.01 -0.78", "O 1.04 2.83 -1.19", "O -1.04 -2.83 1.19", "O 1.84 -1.57 1.13", "O -1.84 1.57 -1.13", "O -0.77 2.66 1.23", "O 0.77 -2.66 -1.23"], "next_state_found": {"method": "HSE06", "higher_by_eV": {"HSE06": 1.29}, "net_spin_μB": 0, "structure": "One Al lies between the sites, with 6 O at 1.90 to 1.93 Å. One C lies 0.83 Å from a 6-fold site of Al, with 3 O at 1.41 to 1.44 Å and 1 C at 1.50 Å. One C lies 0.70 Å from a 6-fold site of Al, with 1 C at 1.50 Å and 2 O at 1.52 to 1.53 Å. A 6-fold site of Al is empty, 1.88 Å from the Al and 5.67 Å from the C. A 6-fold site of Al is empty, 1.97 Å from the Al, 1.82 Å from the C and 3.33 Å from the C. The two empty sites are 3.85 Å apart."}}, {"method": "HSE06", "charge": -3, "stable_for_fermi_levels_eV": null, "net_spin_μB": 1, "structure": "One C lies between the sites, with 2 O at 1.29 to 1.37 Å and 1 C at 1.37 Å. One C lies 0.50 Å from a 4-fold site of O, with 1 O at 1.25 Å, 1 C at 1.37 Å and 1 Al at 1.92 Å. A 6-fold site of Al is empty, 2.02 Å from the C and 1.90 Å from the C. A 6-fold site of Al is empty, 1.20 Å from the C and 1.63 Å from the C. The two empty sites are 2.79 Å apart. Those two atoms are 1.37 Å apart. Of the host's other atoms, these have drawn apart: Al–O from 1.97 to 2.80 Å. Its largest moments, in μB, are 0.39 on C, 0.20 on C, 0.16 on O and 0.11 on O.", "energy_eV": {"HSE06": 604.883}, "of_which_Kumagai_Oba_correction_eV": 1.752}, {"method": "HSE06", "charge": -4, "stable_for_fermi_levels_eV": [6.04, 6.93], "net_spin_μB": 0, "structure": "One C lies between the sites, with 1 C at 1.30 Å and 2 O at 1.35 to 1.43 Å. One C lies 0.48 Å from a 4-fold site of O, with 1 C at 1.30 Å, 1 O at 1.31 Å and 1 Al at 1.90 Å. A 6-fold site of Al is empty, 1.98 Å from the C and 1.87 Å from the C. A 6-fold site of Al is empty, 1.18 Å from the C and 1.61 Å from the C. The two empty sites are 2.79 Å apart. Those two atoms are 1.30 Å apart. Of the host's other atoms, these have drawn apart: Al–O from 1.97 to 2.83 Å.", "energy_eV": {"HSE06": 610.785}, "of_which_Kumagai_Oba_correction_eV": 3.052, "nearest_atoms": ["C -0.59 -0.28 0.14", "C 0.41 -0.13 -0.67", "O 1.55 0.46 -0.39", "O -0.85 0.24 1.36", "O -1.63 -0.98 -0.55", "Al 0.20 -1.27 -2.18", "O 1.90 -1.37 1.41", "O 1.14 3.08 -0.87", "O -0.98 -2.66 1.43", "O -1.78 1.77 -0.88", "O -0.69 2.91 1.49", "O 0.88 -2.59 -1.01", "O 1.65 1.70 1.64", "Al 0.08 1.60 2.50", "Al 2.66 0.28 -1.68", "Al -2.32 0.29 -1.67"], "next_state_found": {"method": "HSE06", "higher_by_eV": {"HSE06": 0.2}, "net_spin_μB": 0, "structure": "One O lies between the sites, with 2 C at 1.34 to 2.16 Å, 2 Al at 1.70 to 1.95 Å and 1 O at 2.19 Å. One C lies 0.48 Å from a 4-fold site of O, with 1 C at 1.30 Å, 1 O at 1.34 Å and 1 Al at 1.91 Å. One C lies between the sites, with 1 C at 1.30 Å and 2 O at 1.35 to 1.38 Å. A 6-fold site of Al is empty, 2.12 Å from the O, 1.63 Å from the C and 1.36 Å from the C. A 6-fold site of Al is empty, 2.46 Å from the O, 1.82 Å from the C and 1.35 Å from the C. The two empty sites are 2.65 Å apart."}}, {"method": "HSE06", "charge": -5, "stable_for_fermi_levels_eV": null, "net_spin_μB": 1, "structure": "One C lies between the sites, with 1 C at 1.28 Å and 1 O at 1.35 Å. One C lies 0.93 Å from a 4-fold site of O, with 1 C at 1.28 Å, 1 O at 1.36 Å and 1 Al at 1.92 Å. A 6-fold site of Al is empty, 3.51 Å from the C and 2.40 Å from the C. A 6-fold site of Al is empty, 1.01 Å from the C and 1.13 Å from the C. The two empty sites are 3.50 Å apart. Those two atoms are 1.28 Å apart. Of the host's other atoms, these have drawn together: Al–Al from 3.50 to 2.85 Å. Of the host's other atoms, these have drawn apart: Al–O from 1.97 to 2.59 Å, Al–O from 1.86 to 2.68 Å and Al–O from 1.97 to 2.77 Å. Its largest moments, in μB, are 0.72 on C and 0.10 on O.", "energy_eV": {"HSE06": 618.533}, "of_which_Kumagai_Oba_correction_eV": 4.557}, {"method": "HSE06", "charge": -6, "stable_for_fermi_levels_eV": [6.93, 8.11], "net_spin_μB": 0, "structure": "One C lies between the sites, with 1 C at 1.31 Å, 1 O at 1.43 Å and 2 Al at 1.98 to 2.24 Å. One C lies between the sites, with 1 C at 1.31 Å, 1 O at 1.36 Å and 1 Al at 1.95 Å. A 6-fold site of Al is empty, 3.63 Å from the C and 2.45 Å from the C. A 6-fold site of Al is empty, 1.04 Å from the C and 1.09 Å from the C. The two empty sites are 3.50 Å apart. Those two atoms are 1.31 Å apart. Of the host's other atoms, these have drawn together: Al–Al from 3.50 to 2.88 Å and O–Al from 3.22 to 2.22 Å. Of the host's other atoms, these have drawn apart: Al–O from 1.86 to 2.72 Å, Al–O from 1.97 to 2.81 Å, Al–O from 1.86 to 2.70 Å and Al–O from 1.97 to 2.73 Å.", "energy_eV": {"HSE06": 624.646}, "of_which_Kumagai_Oba_correction_eV": 5.953, "nearest_atoms": ["C -1.15 0.66 -0.13", "C -0.03 -0.01 -0.11", "O 0.18 -1.34 -0.34", "O -2.48 0.13 -0.15", "Al 1.45 1.02 0.62", "Al -0.68 2.30 -1.14", "O 3.57 -1.15 2.09", "O 0.71 -2.51 2.10", "O 1.00 0.60 2.24", "O 2.65 0.20 -0.27", "O 0.98 0.28 -2.45", "O 2.55 -2.37 -0.31", "O -1.43 -1.01 -2.47", "O -1.41 1.66 -2.54", "Al -2.89 1.77 0.75", "Al 1.78 -1.02 -1.38", "O 0.58 2.44 0.06", "Al -0.59 0.31 -3.46", "Al 3.97 -2.26 0.71", "O -1.53 1.83 2.14"], "next_state_found": {"method": "HSE06", "higher_by_eV": {"HSE06": 0.51}, "net_spin_μB": 0, "structure": "One C lies between the sites, with 1 C at 1.31 Å, 1 O at 1.43 Å and 1 Al at 1.99 Å. One C lies between the sites, with 1 C at 1.31 Å, 1 O at 1.38 Å and 1 Al at 1.90 Å. A 6-fold site of Al is empty, 3.70 Å from the C and 2.54 Å from the C. A 6-fold site of Al is empty, 1.20 Å from the C and 1.04 Å from the C. The two empty sites are 3.50 Å apart. Those two atoms are 1.31 Å apart. Of the host's other atoms, these have drawn together: Al–Al from 3.50 to 2.83 Å. Of the host's other atoms, these have drawn apart: Al–O from 1.97 to 2.65 Å, Al–O from 1.86 to 2.74 Å and Al–O from 1.97 to 2.78 Å."}}, {"method": "HSE06", "charge": -7, "stable_for_fermi_levels_eV": null, "net_spin_μB": 1, "structure": "One C lies between the sites, with 1 C at 1.41 Å, 1 O at 1.46 Å and 3 Al at 1.95 to 2.20 Å. One C lies 0.96 Å from a 4-fold site of O, with 1 O at 1.40 Å, 1 C at 1.41 Å and 2 Al at 1.98 to 2.04 Å. A 6-fold site of Al is empty, 3.60 Å from the C and 2.25 Å from the C. A 6-fold site of Al is empty, 1.09 Å from the C and 1.34 Å from the C. The two empty sites are 3.50 Å apart. Those two atoms are 1.41 Å apart. Of the host's other atoms, these have drawn together: Al–Al from 3.50 to 2.59 Å. Of the host's other atoms, these have drawn apart: Al–O from 1.86 to 2.71 Å, Al–O from 1.97 to 2.80 Å, O–Al from 1.97 to 2.97 Å, Al–O from 1.97 to 2.80 Å and Al–O from 1.97 to 2.80 Å, and 2 more pairs. Its largest moments, in μB, are 0.41 on C and 0.25 on C.", "energy_eV": {"HSE06": 633.933}, "of_which_Kumagai_Oba_correction_eV": 7.904}], "search": {"charges_tried": [-8, -7, -6, -5, -4, -3, -2, -1, 0, 1, 2, 3, 4, 5, 6], "r2SCAN_relaxations_in_the_small_cell": 946, "r2SCAN_relaxations_in_the_main_cell": 93, "HSE06_relaxations": 37}, "host_crystal": {"lattice": "relaxed in r²SCAN", "primitive_cell_Å": ["-4.7587 0.0000 0.0000", "2.3794 -4.1212 0.0000", "-2.3794 1.3737 4.3315"], "atoms_Å": ["Al -4.7587 0.0000 1.9243", "Al 0.0000 -2.7474 2.4072", "Al -2.3794 -1.3737 0.2415", "Al -2.3794 -1.3737 4.0901", "O -3.3008 0.0000 3.2487", "O -1.4579 -2.7474 1.0829", "O -3.1083 -2.8586 3.2487", "O -1.6504 0.1112 1.0829", "O -0.7289 -1.2626 3.2487", "O -4.0298 -1.4849 1.0829"], "static_permittivity_in_r2SCAN_xx_yy_zz": [9.3, 9.3, 11.3], "supercells": {"small": {"atoms": 80, "nearest_image_Å": 9.5}, "main": {"atoms": 190, "nearest_image_Å": 12.7, "matrix": [[-2, -3, -1], [0, 2, -1], [3, 0, -1]], "k_point": [0.23, -0.23, -0.25]}, "large": {"atoms": 380, "nearest_image_Å": 16.1}}}, "notes_on_the_results": {"notes_with_values_in_HSE06_unless_they_name_another_method": ["C_Al–C_Al(0) has more of the host's atoms off their sites than at +2, so its further carriers may be held by the rearranged host as much as by the defect.", "C_Al–C_Al(0) moves, in r²SCAN, by +0.24 eV in the large cell, so its energy isn't converged with the size.", "C_Al–C_Al(-4) has a charge correction of 3.1 eV, so its energy is less sure.", "C_Al–C_Al(-6) moves, in r²SCAN, by +0.28 eV in the large cell, so its energy isn't converged with the size.", "C_Al–C_Al(-6) has a charge correction of 6.0 eV, so its energy is less sure.", "C_Al–C_Al(-6) fits a point charge poorly, so its correction may be off by 0.4 eV, by a rough estimate.", "C_Al(-3) has another spin within 0.1 eV, so its spin is undecided.", "C_Al(-3) has more of the host's atoms off their sites than at +1, so its further carriers may be held by the rearranged host as much as by the defect.", "C_Al(-5) has a state in which atoms of the host have left their sites, which isn't counted, whether the host or a guest holds the further electrons. It would lie under the more positive charges for a Fermi level above 6.60 eV.", "C_Al(-4) has a state in which atoms of the host have left their sites, which isn't counted, whether the host or a guest holds the further electrons. It would lie under the more positive charges for a Fermi level above 6.11 eV."]}, "run_times": ["search of many r²SCAN relaxations, four at a time, in the small cell, 17 runs (80 atoms): 566 to 1,594 s each on 16 vCPUs (AMD EPYC, Intel Xeon).", "r²SCAN relaxation, in the main cell, 95 runs: 32 to 289 s each on 8 vCPUs (AMD EPYC, Intel Xeon).", "HSE06 band edges, in the primitive cell (10 atoms): 9 s on 32 vCPUs (AMD EPYC).", "r²SCAN band edges, in the primitive cell, 2 runs (10 atoms): 8 to 29 s each on 32 vCPUs (AMD EPYC).", "HSE06 relaxation, in the main cell, 38 runs: 5 to 21 s each on one H100.", "r²SCAN relaxation, in the large cell: 32 s on 32 vCPUs (AMD EPYC).", "r²SCAN relaxation, in the large cell, 7 runs: 5 to 11 s each on one H100.", "PBE0 relaxation, in the main cell, 8 runs: 5 to 11 s each on one H100.", "PBE0 band edges, in the primitive cell (10 atoms): 10 s on 32 vCPUs (AMD EPYC)."]}